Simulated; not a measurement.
{"property": "core-level binding energies and their shifts (XPS)", "surface": "amorphous InGaZnO₄ with 6.9 OH per nm²", "species": "SiH2(NEt2)2 (bis(diethylamino)silane), adsorbed whole. Its Si is bonded to 1 O of the surface; 1 of its N is bonded to 1 Ga of the surface. Within the slab 1 Ga–O bond opened.", "structure_from": "r²SCAN+rVV10 in our DFT code relaxed it, after a search with a learned potential. It's the lowest structure found in which the adsorbate stays whole, but the search also met a lower product of a reaction. In that functional it lies at -1.72 eV from the clean slab and the free adsorbate.", "series": ["Core levels after adsorption of the disubstituted silanes, SiH2X2, on amorphous InGaZnO₄ with 6.9 OH per nm², changing the group X", "Core levels after adsorption of SiH2(NEt2)2 on hydroxylated amorphous oxides, changing the oxide"], "slab": "The slab was cut from a glass that the learned potential PET-MAD-S 1.6 quenched from the melt, and that r²SCAN+rVV10 relaxed to zero stress. Its lower part is held, and carries three split water molecules. That potential placed the water, and annealed the slab, and r²SCAN+rVV10 then chose among several forms. The cell holds 2 copies of that patch, and the counts and areas in its description are for one. Here its cell has 110 O, 24 Zn, 24 In, 24 Ga, 50 H, Si, 8 C and 2 N in all, on 2.33 nm², which makes 0.43 of the added species per nm². This is one patch of 1.2 nm² of one glass, whose sites differ from each other and from other patches'. The clean face is metastable, as a rearranged form of a slab of 105 atoms lies about 0.4 eV lower in r²SCAN+rVV10.", "definition": "A binding energy is the energy that takes one electron out of that atom's core shell, with the other electrons relaxed and the nuclei held, as in the main line of an X-ray photoelectron spectrum (XPS). It counts from the clean face's vacuum level, with the substrate's own lines held where they are on the clean face, as spectra are aligned in practice. A measured spectrum counts from the sample's Fermi level, and so lies several eV lower, so it's the distances between the lines here, the substrate's included, that compare with one. A shift is this line less the other, so that a positive one is a higher binding energy. Its initial-state part is the change in the depth of the shell's Kohn–Sham level without a hole, and its final-state part is the rest, which is negative where the hole is better screened. Satellites, multiplets and vibrations are left out.", "method": "Plane-wave PAW DFT in VASP 6.6.1, in r²SCAN, HSE06 and PBEsol, all on that one structure, with a cutoff of 450 eV, real-space projectors, Gaussian smearing of 0.05 eV, the Γ point, and the Coulomb kernel cut off across the vacuum. The PAW files are O, Zn, In_d, Ga_d, H, Si_GW, C and N_GW. Each energy is the difference of two self-consistent total energies, with and without the hole (ΔSCF). The hole is spherical and has no spin, and the rest of the core is frozen. The runs have no spin. The electron leaves the slab. Our own classical correction turns the thin slab, with a hole in every cell, into a thick solid with one hole. It treats the hole as a charge in a layered dielectric (after Komsa and Pasquarello, Phys. Rev. Lett. 110, 095505, 2013), whose permittivity is the slab's own answer to a field in r²SCAN. With a hole the bands' fillings are held, with few or no empty bands, so VASP's warnings of too few bands and of their order are expected. The energy is minimised until a step gains under 3 meV, or for at most 16 steps (twice, if those still gain over 30), in PBEsol from the ground state's orbitals, and then in each other functional from the last one's. That aims at the state which grows out of the ground state, though where the hole pulls an empty level down, electrons can drift into it. Charges are Bader's, from critic2, and count the hole's own. They're only a rough guide to a shift, since a hole makes its atom's basin swell, and the border between two atoms of one element moves easily. So a species' gain of Bader electrons overstates what the hole draws from the slab, most of all where its atom is bonded to the surface. A bond here is a distance within about 0.4 Å of the sum of two covalent radii.", "scale": "The calculation gives only differences, so each functional is made to match one measured line of each element, which no shift depends on: Si 2p3/2 at 107.1 eV in SiH4 gas (our estimate from the 107.3 eV that Ozaki et al., 2016 give for Si 2p, which we take for the doublet's centre); N 1s at 405.52 eV in NH3 gas (as given by Jana and Herbert, 2023); C 1s at 290.84 eV in CH4 gas (as given by Wang and Chong, 2025); O 1s at 539.9 eV in H2O gas (as given by Ozaki et al., 2016); Ga 2p3/2 at 1116.4 eV from the Fermi level in gallium (as given by the X-Ray Data Booklet), with HSE06 made to match r²SCAN on GaMe3 gas instead; In 3d5/2 at 443.9 eV from the Fermi level in indium (as given by the X-Ray Data Booklet), with HSE06 made to match r²SCAN on InMe3 gas instead; Zn 2p3/2 at 1021.8 eV from the Fermi level in zinc (as given by the X-Ray Data Booklet), with HSE06 made to match r²SCAN on ZnMe2 gas instead. ", "known_errors": "Our lab check was on OH, water and small molecules on oxides, half of them on TiO₂. r²SCAN missed 14 measured shifts between two lines of one element in one sample by 0.30 eV on average, or 11% of their mean size (HSE06 by 0.31 eV and PBEsol by 0.29 eV), and by 1.1 at most, and had the right sign in 14 of the 14 of 0.2 eV or more. It missed 4 distances between lines of unlike elements by 0.34 eV on average, or 0.16% (HSE06 by 0.26 eV and PBEsol by 0.53 eV), and by 0.5 at most. That met our own marks. It had no case like this one, with such a species on this sort of substrate, so these values' errors may be larger. The scale of Ga, In and Zn is set in a metallic crystal, and carries over to other materials less well. On such scales r²SCAN's binding energies of gases were off from measurements by -0.1 to +0.1 eV for Sn, -1.2 to -0.3 eV for Ti, -1.1 to -0.3 eV for Cr, +0.3 to +0.4 eV for Fe and +0.2 to +0.9 eV for Co (at most 0.3%), and no other element was tested. A distance between such a line and another element's has that error too, and shifts between like compounds should be surer. On the molecules by which we chose the PAW files, r²SCAN's shifts differed on average from those of all-electron PySCF, whose whole core relaxes, by 0.18 eV for Si (7%; 6 molecules; 0.11 eV in the final-state part alone), 0.04 eV for N (1%; 8 molecules; 0.02 eV in the final-state part alone), 0.05 eV for C (1%; 10 molecules; 0.03 eV in the final-state part alone), 0.03 eV for O (2%; 8 molecules; 0.05 eV in the final-state part alone), 0.04 eV for Ga (2%; 4 molecules; 0.29 eV in the final-state part alone), 0.04 eV for In (2%; 3 molecules; 0.08 eV in the final-state part alone) and 0.14 eV for Zn (6%; 3 molecules; 0.29 eV in the final-state part alone). In tests on a few insulators and semiconductors, a line moved by 0.03 eV on average and 0.16 at most with the holes twice as far apart, at the same coverage (21 holes, in PBEsol); by 0.03 eV on average and 0.10 at most with a thicker slab (9 holes, in PBEsol); by 0.01 eV on average and 0.08 at most with a finer k-mesh (15 holes, in PBEsol); by 0.03 eV on average and 0.13 at most with a cutoff of 600 eV and exact projectors (9 holes, in r²SCAN). Between our thin slabs of one compound, the distance of the substrate's own lines from each other varies by up to about 0.4 eV (0.7 in SrTiO₃). No shift of a surface species from a free molecule was checked against measurements, and such a one also has the error of the face's vacuum level. The lines are for this coverage, and include the field of the species in the other cells. In three PBEsol tests outside metals, a quarter of the coverage moved a line by 0.14 to 0.37 eV, or 14 to 27% of the species' change to the vacuum level. A line also depends on its structure: bonds 0.02 Å shorter moved one molecule's Hf 4f by 0.22 eV.", "substrate": {"about": "Its own lines are of a hole on one atom near the clean slab's middle, which is only 5 Å under its outermost atoms, moved by their initial-state shifts to the mean of that element's atoms there.", "binding_energy_eV": {"In 3d5/2": {"r²SCAN": 448.97, "HSE06": 449.05, "PBEsol": 448.82}, "Ga 2p3/2": {"r²SCAN": 1121.72, "HSE06": 1121.84, "PBEsol": 1121.49}, "Zn 2p3/2": {"r²SCAN": 1025.85, "HSE06": 1025.97, "PBEsol": 1025.75}, "O 1s": {"r²SCAN": 534.55, "HSE06": 534.54, "PBEsol": 534.64}}, "standard_deviation_of_those_atoms'_levels_in_r²SCAN_eV": {"In": 0.35, "Ga": 0.36, "Zn": 0.21, "O": 0.43}, "electronic_permittivity_in_the_slab's_middle_in_r²SCAN": 4.0, "change_of_the_vacuum_level_from_the_clean_face's_in_r²SCAN_eV": -0.08}, "lines": [{"line": "Si 2p3/2", "atom": "Si1", "which_is": "Si in SiH2(NEt2)2, bonded to 2 H and 2 N, and to O of the surface", "atoms_like_it_with_itself": 1, "bond_lengths_ang": {"H": [1.52, 1.53], "N": [1.74, 1.99], "surface O": [1.71]}, "height_over_the_clean_face's_outermost_heavy_atom_ang": 1.1, "binding_energy_eV": {"r²SCAN": 105.29, "HSE06": 105.38, "PBEsol": 105.2}, "shifts": [{"from": "free SiH2(NEt2)2's Si bonded to 2 H and 2 N", "eV": {"r²SCAN": -0.83, "HSE06": -0.78, "PBEsol": -0.86}, "initial-state_part_in_r²SCAN_eV": 0.37, "final-state_part_in_r²SCAN_eV": -1.2}], "in_r²SCAN": {"bader_charge_without_and_with_the_hole_e": [2.94, 2.52], "species'_gain_of_bader_electrons_with_the_hole": 0.29, "correction_for_the_hole's_images_already_included_eV": 1.81}}, {"line": "N 1s", "atom": "N2", "which_is": "N in SiH2(NEt2)2, bonded to 2 C and Si, and to Ga of the surface", "atoms_like_it_with_itself": 1, "bond_lengths_ang": {"C": [1.5, 1.5], "Si": [1.99], "surface Ga": [1.99]}, "height_over_the_clean_face's_outermost_heavy_atom_ang": 0.9, "binding_energy_eV": {"r²SCAN": 403.55, "HSE06": 403.65, "PBEsol": 403.68}, "shifts": [{"from": "free SiH2(NEt2)2's N bonded to 2 C and Si", "eV": {"r²SCAN": 0.0, "HSE06": 0.07, "PBEsol": -0.04}, "initial-state_part_in_r²SCAN_eV": 1.37, "final-state_part_in_r²SCAN_eV": -1.37}], "in_r²SCAN": {"bader_charge_without_and_with_the_hole_e": [-1.36, -1.25], "species'_gain_of_bader_electrons_with_the_hole": 0.26, "correction_for_the_hole's_images_already_included_eV": 1.79}}, {"line": "C 1s", "atom": "C3", "which_is": "C in SiH2(NEt2)2, bonded to 2 H, N and C", "atoms_like_it_with_itself": 2, "bond_lengths_ang": {"H": [1.09, 1.1], "N": [1.45], "C": [1.53]}, "height_over_the_clean_face's_outermost_heavy_atom_ang": 3.2, "binding_energy_eV": {"r²SCAN": 290.22, "HSE06": 290.26, "PBEsol": 290.23}, "shifts": [{"from": "free SiH2(NEt2)2's C bonded to 2 H, N and C", "eV": {"r²SCAN": -0.95, "HSE06": -0.94, "PBEsol": -0.95}, "initial-state_part_in_r²SCAN_eV": -0.18, "final-state_part_in_r²SCAN_eV": -0.77}], "in_r²SCAN": {"bader_charge_without_and_with_the_hole_e": [0.42, -0.73], "species'_gain_of_bader_electrons_with_the_hole": 0.1, "correction_for_the_hole's_images_already_included_eV": 1.97}}, {"line": "C 1s", "atom": "C4", "which_is": "C in SiH2(NEt2)2, bonded to 2 H, N and C", "atoms_like_it_with_itself": 2, "bond_lengths_ang": {"H": [1.09, 1.1], "N": [1.5], "C": [1.52]}, "height_over_the_clean_face's_outermost_heavy_atom_ang": 1.4, "binding_energy_eV": {"r²SCAN": 290.32, "HSE06": 290.38, "PBEsol": 290.3}, "shifts": [{"from": "free SiH2(NEt2)2's C bonded to 2 H, N and C", "eV": {"r²SCAN": -0.84, "HSE06": -0.81, "PBEsol": -0.88}, "initial-state_part_in_r²SCAN_eV": 0.2, "final-state_part_in_r²SCAN_eV": -1.04}], "in_r²SCAN": {"bader_charge_without_and_with_the_hole_e": [0.33, -0.75], "species'_gain_of_bader_electrons_with_the_hole": 0.14, "range_of_the_like_atoms'_initial-state_shifts_from_this_one_eV": [0.0, 0.28], "correction_for_the_hole's_images_already_included_eV": 1.83}}, {"line": "N 1s", "atom": "N5", "which_is": "N in SiH2(NEt2)2, bonded to 2 C and Si", "atoms_like_it_with_itself": 1, "bond_lengths_ang": {"C": [1.45, 1.46], "Si": [1.74]}, "height_over_the_clean_face's_outermost_heavy_atom_ang": 2.5, "binding_energy_eV": {"r²SCAN": 402.48, "HSE06": 402.53, "PBEsol": 402.66}, "shifts": [{"from": "free SiH2(NEt2)2's N bonded to 2 C and Si", "eV": {"r²SCAN": -1.04, "HSE06": -1.03, "PBEsol": -1.04}, "initial-state_part_in_r²SCAN_eV": -0.09, "final-state_part_in_r²SCAN_eV": -0.95}], "in_r²SCAN": {"bader_charge_without_and_with_the_hole_e": [-1.52, -1.32], "species'_gain_of_bader_electrons_with_the_hole": 0.14, "correction_for_the_hole's_images_already_included_eV": 1.91}}, {"line": "C 1s", "atom": "C6", "which_is": "C in SiH2(NEt2)2, bonded to 3 H and C", "atoms_like_it_with_itself": 4, "bond_lengths_ang": {"H": [1.09, 1.09, 1.09], "C": [1.53]}, "height_over_the_clean_face's_outermost_heavy_atom_ang": 2.9, "binding_energy_eV": {"r²SCAN": 289.46, "HSE06": 289.48, "PBEsol": 289.47}, "shifts": [{"from": "free SiH2(NEt2)2's C bonded to 3 H and C", "eV": {"r²SCAN": -0.74, "HSE06": -0.73, "PBEsol": -0.76}, "initial-state_part_in_r²SCAN_eV": -0.07, "final-state_part_in_r²SCAN_eV": -0.67}], "in_r²SCAN": {"bader_charge_without_and_with_the_hole_e": [0.0, -1.12], "species'_gain_of_bader_electrons_with_the_hole": 0.07, "range_of_the_like_atoms'_initial-state_shifts_from_this_one_eV": [-0.07, 0.54], "correction_for_the_hole's_images_already_included_eV": 1.97}}, {"line": "O 1s", "atom": "O7", "which_is": "surface O bonded to Zn and Ga, and to Si of the species", "atoms_like_it_with_itself": 1, "bond_lengths_ang": {"Zn": [1.92], "Ga": [1.94], "species Si": [1.71]}, "height_over_the_clean_face's_outermost_heavy_atom_ang": -0.5, "binding_energy_eV": {"r²SCAN": 535.42, "HSE06": 535.38, "PBEsol": 535.53}, "shifts": [{"from": "the substrate's own line", "eV": {"r²SCAN": 0.87, "HSE06": 0.85, "PBEsol": 0.89}, "initial-state_part_in_r²SCAN_eV": 0.18, "final-state_part_in_r²SCAN_eV": 0.69}], "in_r²SCAN": {"bader_charge_without_and_with_the_hole_e": [-1.45, -0.88], "correction_for_the_hole's_images_already_included_eV": 1.7}}, {"line": "Ga 2p3/2", "atom": "Ga8", "which_is": "surface Ga bonded to 3 O, and to N of the species", "atoms_like_it_with_itself": 1, "bond_lengths_ang": {"O": [1.83, 1.85, 1.89], "species N": [1.99]}, "height_over_the_clean_face's_outermost_heavy_atom_ang": -1.1, "binding_energy_eV": {"r²SCAN": 1122.22, "HSE06": 1122.33, "PBEsol": 1121.99}, "shifts": [{"from": "the substrate's own line", "eV": {"r²SCAN": 0.5, "HSE06": 0.49, "PBEsol": 0.5}, "initial-state_part_in_r²SCAN_eV": 0.3, "final-state_part_in_r²SCAN_eV": 0.2}], "in_r²SCAN": {"bader_charge_without_and_with_the_hole_e": [1.84, 2.21], "correction_for_the_hole's_images_already_included_eV": 1.66}}], "agreement_of_the_functionals": {"shifts_whose_sign_they_agree_on": 7, "shifts_whose_sign_they_disagree_on": 0, "other_shifts_within_0.1_eV_of_zero_in_one_or_more": 1, "their_mean_span": "0.05 eV, or 6% of the shifts' mean size"}, "clean_face's_top_atoms'_binding_energies_in_r²SCAN_eV": ["O bonded to H, Ga and In, 2.7 Å deep: 535.99", "O bonded to H, Ga and In, 0.3 Å deep: 537.20", "Ga bonded to 4 O, 2.0 Å deep: 1121.90", "Ga bonded to 4 O, 2.5 Å deep: 1122.23", "O bonded to H and Ga, 0.0 Å deep: 536.09", "O bonded to H and Ga, 0.4 Å deep: 536.46", "O bonded to H and 2 Zn, 1.8 Å deep: 536.45", "O bonded to H, In and Zn, 0.5 Å deep: 535.83", "Ga bonded to 5 O, 1.8 Å deep: 1122.26"], "structure": {"about": "In Å, with z along the outward normal. The atoms with lines are numbered, and the rest of the species and the slab's nearest atoms follow.", "cell_ang": [[15.487, 0.0, 0.0], [-0.102, 15.035, 0.0], [0.0, 0.0, 26.0]], "atoms": ["Si1 0.00 0.00 0.00", "N2 -1.68 1.04 -0.22", "C3 0.62 -1.84 2.06", "C4 -1.56 2.44 0.29", "N5 0.89 -0.59 1.38", "C6 1.62 -2.96 1.76", "O7 0.55 -0.28 -1.59", "Ga8 -1.80 1.23 -2.20", "H 0.70 1.35 0.07", "H -0.94 -1.21 0.08", "C 3.32 -0.08 0.97", "C 2.08 0.12 1.85", "H 3.58 -1.14 0.88", "H 3.13 0.30 -0.03", "H 4.18 0.46 1.38", "H 2.30 -0.21 2.87", "H 1.87 1.19 1.90", "H 0.59 -1.67 3.14", "H -0.38 -2.17 1.77", "H 2.62 -2.72 2.14", "H 1.69 -3.13 0.69", "H 1.30 -3.89 2.24", "C -1.37 2.52 1.80", "C -2.87 0.40 0.41", "C -3.61 -0.62 -0.44", "H -0.50 1.94 2.11", "H -2.24 2.16 2.35", "H -1.20 3.56 2.08", "H -2.45 3.00 -0.02", "H -0.71 2.91 -0.21", "H -2.55 -0.08 1.34", "H -3.57 1.19 0.68", "H -4.08 -0.13 -1.31", "H -2.96 -1.42 -0.78", "H -4.42 -1.06 0.15", "H -0.58 -2.46 -0.70", "O -3.43 2.02 -2.51", "O -0.34 2.23 -2.75", "O -1.70 -0.46 -3.03", "Zn 1.38 1.31 -2.27", "Ga -0.08 -1.56 -2.91", "H 2.05 2.98 -0.53", "H -3.42 2.44 -3.38", "O -0.25 -2.90 -1.51", "O -4.92 -0.30 -3.66", "H 4.56 2.12 -1.13", "O 2.51 2.61 -1.29", "Ga -3.29 -1.18 -3.64", "O 1.52 -1.36 -3.90", "O -1.08 5.15 -1.77", "H 2.37 -1.22 -3.43", "H 4.43 -1.28 -2.07", "O -3.22 -3.01 -3.20", "O 5.29 1.73 -1.64", "Ga -0.37 4.06 -3.04", "H 1.45 -5.03 -1.79", "H -0.49 5.88 -1.56", "O -2.57 1.35 -5.44", "O 4.14 -1.02 -2.95"]}, "run_times": ["the ground state of a slab in VASP, in PBEsol and then r²SCAN and then HSE06, with its answer to a field (243 atoms): 9,853 s on 16 vCPUs (AMD EPYC).", "a core hole of a slab in VASP, in PBEsol and then r²SCAN and then HSE06, 8 runs (243 atoms): 7,777 to 10,507 s each on 16 vCPUs (AMD EPYC, Intel Xeon)."]}